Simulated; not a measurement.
{"formula": "ScNiZn", "space_group": "Pnma", "property": "Bader charges", "method": {"name": "r²SCAN, with Bader's analysis of the density", "program": "our DFT code", "known_error": "In our tests on over 100 crystals, our DFT code's and VASP's mean charges of an element differed by 0.01 e in the median, and by about 0.3 e at most, in perchlorates, where our DFT code's match a calculation with all the electrons."}, "notes": ["A Bader charge is not an oxidation state: in a salt it's usually smaller, and in an alloy it also counts how the atoms share the space.", "Our own script averages the atoms' charges, and gives any maximum of the density on a bond between two like atoms of a non-metal or metalloid to those atoms.", "Electrons between the atoms, as in an electride, count as an atom's unless the density has a maximum there."], "structure": {"cell": {"a": 6.297, "b": 3.809, "c": 7.643}, "sites": [["Sc", "4c", 0.0418, 0.25, 0.1805], ["Ni", "4c", 0.251, 0.25, 0.8682], ["Zn", "4c", 0.1384, 0.25, 0.5572]], "relaxed_in": "r²SCAN", "starting_structure": "a calculated one from the Open Quantum Materials Database"}, "values": {"mean_charges_e": {"Sc": 1.54, "Ni": -1.17, "Zn": -0.36}, "mean_basin_volumes_Å3": {"Sc": 11.2, "Ni": 18.4, "Zn": 16.2}}, "ground_state": {"method": "r²SCAN", "program": "our DFT code", "energy_above_hull_meV_per_atom": 20, "magnetic_order": "none"}, "notes_on_the_results": {"notes": ["The remaining notes are on the crystal's structure and ground state.", "The crystal lies 20 meV per atom above another structure of this formula, one built by analogy with a form of ScPdZn, in space group Cmcm."]}, "run_times": {"this_property": ["Our DFT code, r²SCAN single point with Bader charges (12 atoms, 480 k-points): 32 s on 4 vCPUs (AMD EPYC)."]}}